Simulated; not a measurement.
{"formula": "Ca3Ag2Al", "space_group": "P4/mmm", "property": "orbital make-up of the electronic states", "method": {"name": "r²SCAN, with Löwdin's projections of the states", "program": "our DFT code", "known_error": "In our tests on 61 crystals, our DFT code and VASP agreed within 0.05 eV on a centre and 1 point on a share nine times in ten, but another choice of orbitals often changes a share by 10 to 60% of itself, and typically moves a centre by 0.1 eV, or by 0.3 for an early metal's d and 0.7 for a metal's p."}, "notes": ["Our DFT code projects the states on free atoms' orbitals, made orthogonal by Löwdin's method, and our own script averages over energy, so counts and shares are approximate.", "A shell's centre is the mean energy of the middle 80% of its filled states, over all its element's atoms, and its marks are the means around their 10% and 90% points. Its count includes its share of the bonds, so a formally empty shell has one too.", "Energies are from the Fermi level, and states are counted down to −12 eV, or −17 for Al 3p. A shell may have gaps between its marks, so its centre is a mean and needn't be a level. Weight in a distant band can pull a mark far out, and the centre too.", "Densities of states are of both spins, and are converged to about 5%, except beside narrow peaks and in dips. Those at the Fermi level are averaged over about 0.1 eV, so beside a steep edge they take in its tail.", "The rest of the states lies in shells that aren't named, such as most elements' outer s, or in no orbital, as between the atoms. Most metals' empty p shells aren't projected on, so their neighbours' counts and shares take in part of that weight.", "The empty d shell of Ca is projected on for the shares, and not for the counts.", "The d shell of Ca is wide enough to take in part of the neighbours' states, so its weight at the Fermi level can be too high."], "structure": {"cell": {"a": 3.609, "c": 11.641}, "sites": [["Ca", "1a", 0, 0, 0], ["Ca", "2g", 0, 0, 0.3273], ["Ag", "2h", 0.5, 0.5, 0.1654], ["Al", "1d", 0.5, 0.5, 0.5]], "relaxed_in": "r²SCAN", "starting_structure": "a calculated one from the Alexandria database"}, "values": {"filled_shells": {"Ag 4d": {"electrons_per_atom": 9.9, "centre_eV": -4.98, "lower_mark_eV": -5.2, "upper_mark_eV": -4.6}, "Al 3p": {"electrons_per_atom": 2.9, "centre_eV": -1.33, "lower_mark_eV": -3.9, "upper_mark_eV": -0.3}}, "states_at_the_fermi_level_per_eV_per_atom": 0.61, "mean_states_per_eV_per_atom_in_ranges_from_the_fermi_level": {"−1.5 to 0 eV": 0.47, "−0.3 to 0 eV": 0.61, "0 to 0.3 eV": 0.57, "0 to 1.5 eV": 0.52}, "shares_at_the_fermi_level_percent": {"Ca 3d": 48, "Al 3p": 18, "Ag 4d": 2, "the rest": 32}, "states_at_the_fermi_level_per_eV_per_atom_of_its_element": {"Ca 3d": 0.59, "Ag 4d": 0.029, "Al 3p": 0.66}}, "ground_state": {"method": "r²SCAN", "program": "our DFT code", "energy_above_hull_meV_per_atom": 54, "magnetic_order": "none"}, "notes_on_the_results": {"notes": ["Within 1.5 eV of the Fermi level the density of states, per eV and atom and averaged over about 0.1 eV, is highest (0.64) at −0.10 eV. Within 1.5 eV of the Fermi level it is lowest (0.34) at −0.95 eV."]}, "run_times": {"this_property": ["Our DFT code, r²SCAN single point with density of states, 2 runs (6 atoms, 300 k-points, 1,944-point k-mesh for the density of states): 29 to 30 s each on 4 vCPUs (AMD EPYC).", "Of these, the runs added for the analysis of the shells (methods run: r²SCAN) used 1.9 vCPU-minutes.", "Of these, the runs added for the analysis of the Fermi level (methods run: r²SCAN) used 2.0 vCPU-minutes.", "A calculation may also rest on runs that weren't added for it."]}}